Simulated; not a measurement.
{"material": "amorphous Si₇₈B₁₂Al₁₀ oxide", "nominal_atomic_percent": {"Al": 3.46, "B": 4.15, "O": 65.4, "Si": 26.99}, "how_its_cells_were_made": "The learned potential PET-MAD-S 1.6 cooled 6 melts of about 101 atoms (starting temperature 4400 to 4500 K) at 120 K/ps, with its pressure corrected to DFT's, to 45% of their starting temperature, and then to 300 K in a few ps. VASP, in r²SCAN+rVV10 without spin, then relaxed each glass's atoms and volume at 0 K. Springs kept the hot anions from pairing. So fast a quench leaves more disorder than a real glass has, and the composition may really crystallise or unmix.", "cell": "Number 2 of 6. One cell's values scatter about the glass's.", "atoms_in_the_cell": {"Al": 3, "B": 5, "O": 66, "Si": 27}, "structure": {"method": "A learned potential's quench, last relaxed in r²SCAN+rVV10 by our DFT code.", "cubic_cell_side_angstrom": 11.38, "positions_angstrom": {"Al": [[2.4, 5.14, 9.65], [3.6, 0.99, 2.16], [2.12, 7.07, 6.93]], "B": [[0.15, 5.24, 2.3], [6.23, 1.52, 2.23], [5.77, 5.29, 5.05], [2.36, 6.48, 2.55], [7.54, 8.75, 10.6]], "O": [[0.85, 2.39, 4.99], [3.43, 7.61, 5.95], [6.53, 10.75, 5.4], [10.42, 3.14, 9.21], [3.78, 9.87, 8.85], [3.96, 5.09, 10.4], [8.09, 11.21, 7.65], [9.03, 5.31, 9.69], [8.57, 4.32, 2.59], [7.83, 9.81, 9.82], [8.32, 3.67, 7.72], [7.04, 2.32, 2.99], [8.28, 11.29, 1.24], [9.77, 2.2, 6.07], [2.35, 7.24, 1.43], [2.52, 8.55, 10.68], [7.63, 7.51, 10.06], [5.35, 4.7, 8.22], [9.46, 9.03, 1.73], [5.31, 0.7, 2.59], [0.42, 1.35, 10.36], [0.73, 6.53, 6.02], [7.06, 1.75, 6.36], [2.68, 10.92, 1.96], [3.33, 1.09, 8.64], [8.08, 6.73, 3.37], [1.21, 11.34, 4.13], [10.16, 10.96, 9.21], [7.17, 8.94, 0.53], [9.15, 2.35, 0.9], [7.2, 9.76, 3.04], [5.46, 2.89, 10.07], [9.41, 6.58, 5.68], [5.5, 0.04, 7.67], [2.66, 9.2, 3.98], [5.19, 8.6, 4.27], [3.39, 3.21, 7.15], [4.64, 4.98, 5.72], [11.09, 4.03, 1.74], [3.3, 6.71, 3.51], [6.54, 1.69, 0.75], [1.65, 3.62, 9.71], [8.0, 3.73, 5.07], [0.08, 8.05, 0.33], [0.51, 9.45, 2.51], [10.05, 2.36, 3.48], [2.71, 0.97, 6.05], [1.35, 6.19, 10.49], [6.59, 5.14, 10.59], [1.78, 8.21, 8.15], [2.87, 5.62, 7.84], [5.17, 0.29, 10.28], [1.03, 2.0, 7.83], [1.29, 10.45, 9.46], [11.03, 10.63, 0.27], [6.01, 4.68, 3.79], [8.47, 6.16, 0.75], [10.53, 6.18, 2.5], [7.67, 8.49, 5.26], [3.9, 1.89, 0.68], [10.53, 5.13, 7.54], [2.96, 1.85, 3.51], [1.42, 5.45, 2.65], [10.72, 4.47, 4.98], [6.72, 6.12, 5.56], [8.18, 1.0, 10.14]], "Si": [[2.33, 9.23, 9.23], [1.58, 7.47, 0.02], [0.07, 11.17, 10.18], [6.79, 0.2, 6.75], [2.59, 1.83, 7.41], [4.08, 4.66, 7.21], [1.8, 10.23, 3.1], [8.0, 9.73, 1.67], [6.57, 9.41, 4.49], [9.81, 3.15, 2.12], [5.1, 1.7, 11.06], [3.65, 8.03, 4.44], [4.43, 11.32, 8.86], [10.98, 9.31, 1.21], [8.57, 11.08, 9.18], [10.75, 5.72, 6.04], [8.28, 2.79, 6.38], [0.56, 2.56, 9.29], [1.98, 1.29, 4.63], [5.31, 4.49, 9.84], [7.92, 6.03, 10.6], [9.58, 4.33, 8.55], [10.72, 2.85, 4.92], [8.01, 6.96, 5.01], [7.3, 3.75, 3.65], [8.13, 1.21, 0.35], [8.95, 6.01, 2.25]]}}, "density": {"method": "The volume that VASP's r²SCAN+rVV10 gave after the learned potential's quench.", "known_error": "It was 4% from the measured density (root mean square) in 45 oxide glasses and dense films.", "g_per_cm3": 2.2}, "thermal_conductivity": {"method": "Calculated by the harmonic theory of Allen and Feldman, in r²SCAN+rVV10 without spin, by our plane-wave PAW DFT code. That relaxed the cell's atoms again at its volume, to 0.003 eV/Å, and found its force constants by perturbation theory, at 500 eV and Γ. They were interpolated to 4×4×4 wavevectors, with the long-ranged forces of the Born charges. A mode's diffusivity sums its couplings to the others by the heat flux, and we gave that sum's delta function a Gaussian's standard deviation of 1.5 meV, which is four spacings of the lower half of the modes. The modes have Bose–Einstein statistics, and the structure is frozen at every temperature. Anharmonicity, the long free paths of sound waves, any electrons' heat and a film's interfaces are left out.", "known_error": "It usually reads low, and it failed its check on films. For about 55 bulk oxide glasses at room temperature, it gave a median 0.8 of the measured value, and 0.65 to 1.1 for eight in ten. About a quarter of those were measured as diffusivities, which we multiplied by our own heat capacities. For 19 oxide and nitride films the median was 0.8 too, but that range was 0.5 to 1.6, and it predicted the changes between one laboratory's films no better than assuming none. In–Zn and In–Ga–Zn oxides read 0.45 to 0.75, and no oxide of Hf or Zr could be checked. Other temperatures are nearly unchecked, and the cold values can be much lower still, as Si₃N₄'s was at 100 K.", "at_300_k_w_per_m_k": 0.937, "along_x_y_and_z_at_300_k_w_per_m_k": [0.95, 0.914, 0.947], "by_temperature_w_per_m_k": {"100 K": 0.473, "150 K": 0.655, "200 K": 0.78, "250 K": 0.87, "300 K": 0.937, "400 K": 1.03, "500 K": 1.09, "600 K": 1.12}}, "dielectric_response": {"method": "Perturbation theory in r²SCAN+rVV10 by our DFT code, on a shifted 2×2×2 mesh, with the ions' part from the harmonic modes at Γ. One soft mode can dominate that part in a cell.", "known_error": "These weren't themselves checked against measurements. In 356 oxide cells both constants were a median 2% above those of a method in VASP, whose static constant erred by about 25% against measured oxides. That one was 1.6 to 1.8 times too high for five of nine films with much La or Zr, and only 0.4 to 0.6 of the four highest measured constants, those of Nb₂O₅, SrTa₂O₆, LaLuO₃ and a bismuth borate.", "electronic_dielectric_constant": 2.16, "static_dielectric_constant": 3.9, "mean_born_charges_e": {"Al": 2.65, "B": 2.26, "O": -1.61, "Si": 3.23}}, "run_times": ["r²SCAN+rVV10 relaxation, perturbation theory with a field and Allen–Feldman sums in our DFT code (101 atoms): 442 s on 16 vCPUs (AMD EPYC)."]}